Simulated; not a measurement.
{"formula": "Ti2VSb", "space_group": "P4_2/mmc", "property": "magnetic ground state among collinear orders", "method": {"name": "r²SCAN", "program": "dft", "known_error": "On metals of V to Ni other than oxides and halides in our tests, it told rightly whether a magnet has a net moment or is an antiferromagnet in 82 of 96, made strong magnets' net moments 14% too large on average, and gave moments to 13 of 22 that have no magnetic order. Its competing phases and elements may have used any of our builds. Put on one zero, their energies agreed within 0.13 meV per atom in nine of ten, but about one magnetic run in fifty ended in another state."}, "notes": ["The moments are spins alone, and a site's is that within a sphere whose radius is about 0.4 of its atom's shortest bond.", "The values with spin–orbit coupling rest on a further run, with no atom moved and the spins started along c. All the others leave it out.", "Plain r²SCAN's moments in the antiferromagnetic metals that we tested were about right where the measured ones are large, but 1 to 2 μB too high where those are about 2 μB or less. Plain r²SCAN also gives moments, small or large, to many metals that have no magnetic order."], "caution": "Some of these results are doubtful; see the notes after them.", "values": {"magnetic_order": "antiferromagnetic", "kind_of_order_is_decided_in_this_method": true, "net_moment_μB_per_formula_unit": 0.0, "site_moments_μB": {"V": [1.79, -1.79]}, "with_spin_orbit": {"sizes_of_spin_moments_μB": {"V": 1.79}}, "without_it_on_the_same_k_points": {"sizes_of_spin_moments_μB": {"V": 1.79}}, "list_of_orders": [{"order": "the ground state's order (spins opposed in all of the V–V pairs at 2.57 Å, all at 5.10 Å and none at 5.14 Å)", "energy_meV_per_magnetic_atom": -141}, {"order": "spins opposed in all of the V–V pairs at 2.57 Å, half at 5.10 Å and none at 5.14 Å", "energy_meV_per_magnetic_atom": -97}, {"order": "spins opposed in all of the V–V pairs at 2.57 Å, none at 5.10 Å and none at 5.14 Å (1.4 μB on V)", "energy_meV_per_magnetic_atom": -27}, {"order": "spins opposed in half of the V–V pairs at 2.57 Å, all at 5.10 Å and all at 5.14 Å (1.2 μB on V)", "energy_meV_per_magnetic_atom": -19.9}, {"order": "parallel spins (0.1 μB on Ti and 1.0 μB on V)", "energy_meV_per_magnetic_atom": 0}]}, "structure": {"cell": {"a": 5.12, "c": 5.175}, "sites": [["Ti", "4j", 0.2518, 0, 0], ["V", "2f", 0.5, 0.5, 0.25], ["Sb", "2c", 0, 0.5, 0]], "relaxed_in": "r²SCAN", "starting_structure": "a calculated one from the Open Quantum Materials Database"}, "ground_state": {"method": "r²SCAN", "program": "dft", "energy_above_hull_meV_per_atom": 34}, "notes_on_the_results": {"notes": ["By their coarse meshes of k-points, the list's energies can be several meV off.", "Spins are opposed in all of the V–V pairs at 2.59 Å. The spins form alternating (112) layers, 2.1 Å apart.", "This is the lowest state found from 12 collinear starts. The list's distances and energies, per V, are from rougher runs with fewer k-points, on the structure relaxed from parallel spins. With the two compared states relaxed and with the full k-points, this state lies 149 meV per V below parallel spins. The list leaves out further states, from −16.6 up."]}}